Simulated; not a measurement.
{"formula": "LiAg2PuO4", "space_group": "P2/m", "property": "electric field gradients and quadrupole couplings", "method": {"name": "r²SCAN+U (U = 1 eV on Pu)", "program": "dft", "known_error": "In our tests on 74 crystals, none a known magnet or with a U, 83 quadrupole couplings lay typically 10% from the measured ones, but small ones can be far off, and in four salts with nearly degenerate d orbitals Fe's Mössbauer splittings were mostly 1.6 to 3 times too large."}, "notes": ["The gradients are for atoms at rest. Vzz is the tensor's principal value of largest size. A coupling is the size of eQVzz/h, for the isotope's tabulated quadrupole moment Q (Stone, IAEA, INDC(NDS)-0833, 2021). A site's number counts its element's sites in the structure's order.", "Spin–orbit coupling is left out, which can move the gradients at and beside Pu. In our tests it moved some heavy elements' by next to nothing, and Bi's in Bi₂Se₃ by over half.", "The gradients are those of the magnetic state, whose order, uneven filling of the orbitals or slight distortion can give a site a gradient or an asymmetry that the structure's symmetry forbids. Where it makes a site's atoms differ, the largest is given. An NQR line leaves out the hyperfine field of that order, which would split it.", "The remaining notes are on the crystal's structure and ground state.", "r²SCAN+U can choose the wrong magnetic order, or give one to a crystal that really has none."], "caution": "The crystal's structure or ground state is in some doubt; see the notes after the results.", "values": {"sites": {"Li": {"Vzz_1e21_V_per_m2": -0.182, "asymmetry": 0.57, "Vzz_axis": "towards a neighbouring O", "isotope": "7Li", "quadrupole_coupling_size_MHz": 0.176, "highest_NQR_line_MHz": 0.093}, "Ag1": {"Vzz_1e21_V_per_m2": -18.3, "asymmetry": 0.06}, "Ag2": {"Vzz_1e21_V_per_m2": -19.4, "asymmetry": 0.1}, "Pu": {"Vzz_1e21_V_per_m2": null}, "O1": {"Vzz_1e21_V_per_m2": 5.83, "asymmetry": 0.52, "isotope": "17O", "quadrupole_coupling_size_MHz": 3.61, "highest_NQR_line_MHz": 1.03}, "O2": {"Vzz_1e21_V_per_m2": 5.14, "asymmetry": 0.71, "isotope": "17O", "quadrupole_coupling_size_MHz": 3.18, "highest_NQR_line_MHz": 0.883}}}, "structure": {"cell": {"a": 5.214, "b": 3.532, "c": 6.567, "beta": 107.76}, "sites": [["Li", "1a", 0, 0, 0], ["Ag", "1f", 0, 0.5, 0.5], ["Ag", "1g", 0.5, 0, 0.5], ["Pu", "1e", 0.5, 0.5, 0], ["O", "2m", 0.3973, 0, 0.1717], ["O", "2n", 0.115, 0.5, 0.8298]], "relaxed_in": "r²SCAN+U (U = 1 eV on Pu)", "starting_structure": "a calculated one from the Alexandria database"}, "ground_state": {"method": "r²SCAN+U", "program": "dft", "energy_above_hull_meV_per_atom": 44, "magnetic_order": "antiferromagnetic"}, "notes_on_the_results": {"notes": ["In 10²¹ V/m², Vzz comes out as −65.8 (asymmetry 0.66) at Pu. That isn't given as a value, since the f shell may be partly filled, and this calculation can't be relied on for which of its orbitals are filled.", "The remaining notes are on the crystal's structure and ground state.", "The ground state's moments on plutonium are the spins alone, without the orbital moments that spin–orbit coupling brings. The real moments on plutonium, and their order, may be quite different, or they may vanish.", "The electrons with a U may settle in several states, and this is the lowest that a search found in this cell."]}, "run_times": {"this_property": ["r²SCAN+U single point with electric field gradients (16 atoms, 168 k-points, spin-polarised): 32 s on 16 vCPUs (Intel Xeon)."]}}